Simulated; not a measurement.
{"step": "CH3N(CH2)CH2* → CH3N(CH)CH2* + H*", "face": "RhAl(110)", "about": "Part of a network of reactions for the thermal atomic layer deposition of RhAl on itself. The slab was cut from the crystal at rev-vdW-DF2's lattice (a = 2.990 Å), and is 6.4 Å thick, with its lowest 50% of atoms held and Al and Rh outermost. In rev-vdW-DF2 it had the lowest surface energy of 8 endings of 5 low-index faces that aren't polar, each in its smallest cell, at chemical potentials midway between those of the film's equilibria with its two neighbouring solids. In rev-vdW-DF2's tests of this slab with Cl, CO and an adatom, a finer k-mesh than the energies' moved an energy of adsorption by up to 0.04 eV (2.3%), a wider cell (where the site was the same) by 0.009 eV (0.5%), and more held layers by 0.06 eV (3.7%), where the percentages are of those energies' mean size.", "method": "Plane-wave PAW DFT in our DFT code. rev-vdW-DF2 made the structures and vibrations, from starts that learned potentials proposed, and r²SCAN+rVV10, optB88-vdW and RPBE are single points on those structures. optB88-vdW is close kin to rev-vdW-DF2, so their agreement shows little, and RPBE has no dispersion, so it binds large fragments too weakly. A star marks what is adsorbed. Each fragment is alone in its cell on a clean face, where a film that grows is crowded and rough. Energies are electronic, with no zero-point energy unless they say so. The slab is Al32Rh32, with its lowest 32 atoms held, in a cell of 1.01 nm² by 25 Å, with a dipole correction. Its k-mesh is 2×2 shifted for structures and 3×3 for energies, which are extrapolated from a Gaussian smearing of 0.2 eV. Each energy had a search for lower electronic states. rev-vdW-DF2's also tested for a magnet, and the other methods have spin only where it found one. Wavenumbers are with the slab held still, so by the reduced mass the stretch of a bond to one of its atoms is too low, by up to about half where that atom is much the lighter. Reactants and products are each at their lowest found, and apart, from runs that aren't among those timed here. Atoms count as bonded within 1.22 times the sum of their covalent radii plus 0.1 Å, and hollows of different stacking aren't told apart.", "search": "The learned potential PET-MAD began 18 scans and 40 guesses with the bonds half made, and refined the lowest, which it also tried at 24 other places. Another learned potential climbed from 32 copies of the lowest tops. DFT tried 2 of the lowest paths, and a lower one may exist. Moves between sites and conformers are taken to be faster than the step. One calculator jumped between all these structures, which is the likely cause of any warning on its trajectory's energy.", "known_errors": ["Against 15 barriers of small molecules on Ru, Rh, Ir and NiAl, derived from measurements (three are those of functionals that match molecular beams, one of them RPBE), the mean absolute error was 0.41 eV (46% of the mean size) in rev-vdW-DF2, 0.50 (55%) in r²SCAN+rVV10, 0.35 (39%) in optB88-vdW and 0.16 (18%) in RPBE. On average rev-vdW-DF2 put the 7 from the gas 0.56 eV (77%) too low, the 5 splittings on the surface 0.29 eV (31%) too low and the 3 recombinations 0.28 eV (22%) too high. In rev-vdW-DF2, 29 differences between them of over 0.2 eV (0.87 on average) were 58% off, and 86% had the right sign. So rev-vdW-DF2 missed our pass mark (0.2 eV and 25%, with differences under 50% off and 85% right in sign). RPBE met it. Trends between faces are barely tested. No measured case had a halogen, a precursor or a large ligand, or was on Mo or a silicide.", "A random 162 steps were searched again on PET-MAD alone, about three times as hard and from another seed. In rev-vdW-DF2 its top was over 0.1 eV lower (about 14% of a typical barrier) in 24, and that much higher in 11. Only 10 of the lower ones were converged saddles that lead to the products, and those were at most 0.5 eV lower.", "As a test of the program alone, VASP made r²SCAN+rVV10 single points on the same structures for 1099 steps of smaller fragments without spin. Its barriers differed from our DFT code's by a mean 0.004 eV (0.6% of their mean size), and by at most 0.03."], "outcome": "The top is a saddle that was converged on DFT's forces, with a negative curvature along its mode. DFT relaxations from its two sides gave the structures before and after it. Those could stop at 0.05 eV/Å, so either may be a shelf and no true minimum.", "top_above_the_reactants_eV": {"rev-vdW-DF2": 0.86, "r²SCAN+rVV10": 0.84, "optB88-vdW": 0.89, "RPBE": 1.01, "range": "0.17 eV, 19% of their mean size (0.05 eV without RPBE)"}, "reaction_energy_eV": {"rev-vdW-DF2": 0.08, "r²SCAN+rVV10": 0.03, "optB88-vdW": 0.15, "RPBE": -0.12, "range": "0.27 eV, of values near zero (0.12 eV without RPBE)", "signs": "differ, but only by RPBE's"}, "rates": {"about": "By transition-state theory, at kT/h over the highest in free energy of the top and the two sides, with no tunnelling, diffusion or count of equivalent paths. Where two fragments meet, a constant is per site, and is to be multiplied by both coverages. The adsorbate's atoms vibrate harmonically on a rigid slab, with imaginary modes and those under 50 cm⁻¹ raised to that, which understates the entropy of what is loosely bound.", "°C": [200, 300, 400], "forward": {"rev-vdW-DF2_zero_point_change_to_the_top_eV": -0.16, "rev-vdW-DF2_prefactor_over_the_top_at_300_°C_per_s": "5.5e+12", "log10_rate_constant_per_s": {"rev-vdW-DF2": [5.2, 6.6, 7.5], "r²SCAN+rVV10": [5.3, 6.7, 7.6], "optB88-vdW": [4.8, 6.2, 7.3], "RPBE": [3.6, 5.3, 6.4], "range": [1.7, 1.4, 1.2], "range_without_RPBE": [0.5, 0.5, 0.3]}}, "backward": {"rev-vdW-DF2_zero_point_change_to_the_top_eV": -0.01, "rev-vdW-DF2_prefactor_over_the_top_at_300_°C_per_s": "6.4e+11", "log10_rate_constant_per_s": {"rev-vdW-DF2": [3.6, 5.0, 6.0], "r²SCAN+rVV10": [3.2, 4.7, 5.8], "optB88-vdW": [4.0, 5.3, 6.3], "RPBE": [-0.1, 2.0, 3.5], "range": [4.1, 3.3, 2.8], "range_without_RPBE": [0.8, 0.6, 0.5]}}}, "in_rev-vdW-DF2": {"apart": {"CH3N(CH2)CH2*": "C to 1 Rh (×2); N to 1 Al", "CH3N(CH)CH2*": "C to 1 Rh (×2)", "H*": "H to 1 Al and 2 Rh"}, "along_the_path": {"before": {"eV_against_the_top_on_the_structures_mesh": -0.76, "parting_C1–H2_Å": 1.1, "bonded": "C to 1 Rh (×2); N to 1 Al"}, "top": {"eV_against_the_top_on_the_structures_mesh": 0.0, "parting_C1–H2_Å": 1.76, "bonded": "C to 1 Al and 1 Rh; H to 1 Rh; N to 1 Al; C to 1 Rh"}, "after": {"eV_against_the_top_on_the_structures_mesh": -0.2, "parting_C1–H2_Å": 2.5, "bonded": "C to 1 Al and 1 Rh; H to 1 Rh; N to 1 Al; C to 1 Rh"}}, "at_the_top": {"bonds_to_the_slab_Å": {"C1–Al(s)": [2.02], "C1–Rh(s)": [2.17], "H2–Rh(s)": [1.61], "N4–Al(s)": [2.0], "C5–Rh(s)": [2.14]}, "own_bonds_Å": {"C1–N4": 1.48, "N4–C5": 1.5, "N4–C8": 1.48}, "bader_charge_e": -1.15, "bader_charges_e": {"C1": -0.43, "N4": -1.16, "C5": 0.09, "C8": 0.3}, "work_function_eV": {"clean": 5.05, "with_it": 4.29}, "d_band_centre_of_the_bonded_atoms_when_clean_eV": -1.61, "largest_move_of_a_slab_atom_Å": 0.16, "wavenumbers_cm-1": "755i 139 164 194 256 287 356 377 413 536 557 593 669 791 890 928 1033 1072 1103 1158 1189 1240 1384 1413 1431 1439 1902 2922 2929 2982 2994 2998 3019", "structure_Å": "C1 0.00 0.00 1.51; H2 0.96 -1.48 1.51; H3 0.57 0.23 2.42; N4 -1.37 -0.48 1.84; C5 -2.32 0.68 1.88; H6 -3.25 0.32 2.34; H7 -1.89 1.49 2.49; C8 -1.43 -1.34 3.03; H9 -1.09 -0.78 3.92; H10 -0.78 -2.21 2.88; H11 -2.46 -1.68 3.18; Al(s) -0.10 1.37 0.02; Rh(s) 0.89 -1.19 -0.08; Al(s) -1.84 -1.18 0.02; Rh(s) -2.77 1.34 -0.11"}}, "run_times": ["a search for a fragment's poses with the learned potential PET-MAD (75 atoms): 271 s on 16 vCPUs (AMD EPYC).", "a search for a step's saddles with the learned potential PET-MAD (75 atoms): 617 s on 16 vCPUs (AMD EPYC).", "rev-vdW-DF2 search for a saddle and its ends in our DFT code, with the learned potential PET-MAD choosing the steps (75 atoms): 732 s on 16 vCPUs (Intel Xeon).", "rev-vdW-DF2 relaxation of a slab in our DFT code (64 atoms): 21 s on 16 vCPUs (AMD EPYC).", "rev-vdW-DF2 single point on a slab in our DFT code, with a search for lower electronic states, 3 runs (64 to 75 atoms): 12 to 265 s each on 16 vCPUs (AMD EPYC, Intel Xeon).", "r²SCAN+rVV10 single point on a slab in our DFT code, with a search for lower electronic states, 2 runs (64 to 75 atoms): 72 to 84 s each on 16 vCPUs (AMD EPYC).", "optB88-vdW single point on a slab in our DFT code, with a search for lower electronic states, 2 runs (64 to 75 atoms): 21 to 30 s each on 16 vCPUs (AMD EPYC).", "RPBE single point on a slab in our DFT code, with a search for lower electronic states, 2 runs (64 to 75 atoms): 18 to 26 s each on 16 vCPUs (AMD EPYC).", "searches for saddles and their ends with a learned potential, and not DFT (75 atoms): 7 s on one shared H100.", "rev-vdW-DF2 force constants of an adsorbate by finite differences in our DFT code, 2 runs (75 atoms): 289 to 451 s each on 16 vCPUs (AMD EPYC, Intel Xeon)."]}